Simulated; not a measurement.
{"formula": "C14H14CdN2O5S2", "space_group": "C2/c", "property": "effective masses", "method": {"name": "r²SCAN+rVV10 without spin–orbit coupling or phonons, as the bare bands' conductivity masses, averaged over each edge's carriers at 300 K", "program": "The DFT code and BoltzTraP2 26.3.1", "known_error": "We have no test on bands as narrow as its holes', whose masses depend strongly on the functional, and whose real carriers often hop as small polarons, while in our tests the electrons' masses of 12 semiconductors were 8% off HSE06's."}, "notes": ["A carrier's mass is the harmonic mean over directions.", "The distance to the next band is the least at one k-point, among the states within 0.1 eV of the edge.", "A density-of-states mass gives the effective density of states at 300 K, and can lie under the conductivity mass where a band isn't parabolic.", "Coordinates of k are in the reciprocal axes of the conventional cell.", "The remaining notes are on the crystal's structure and ground state.", "The gap in r²SCAN+rVV10 is typically 20 to 30% too narrow, by our tests."], "caution": "Some of these results are doubtful; see the notes after them.", "values": {"electron_mass_mₑ": 3.0, "electron_masses_by_direction_mₑ": {"at 9° from the normal to the bc plane": 2.1, "along b": 2.5, "at 9° from c": 7.8}, "electron_density_of_states_mass_mₑ": 2.9, "effective_density_of_conduction_states_at_300_K_per_cm3": 1.3e+20, "conduction_bottom_at": "zone-boundary point k = (1, 0, 0)", "distance_to_the_next_conduction_band_eV": 0.0, "hole_mass_mₑ": 11, "hole_masses_by_direction_mₑ": {"along b": 7.9, "at 15° from the normal to the ab plane": 10, "at 15° from a": 20}, "hole_density_of_states_mass_mₑ": 9.4, "effective_density_of_valence_states_at_300_K_per_cm3": 7.3e+20, "valence_top_at": "near k = (0, 0.4, 0)", "distance_to_the_next_valence_band_eV": 0.0}, "structure": {"cell": {"a": 21.409, "b": 6.562, "c": 15.482, "beta": 133.46}, "sites": [["N", "8f", 0.0626, 0.2132, 0.1743], ["H", "8f", 0.045, 0.2496, 0.8132], ["H", "8f", 0.0616, 0.0961, 0.6505], ["H", "8f", 0.0694, 0.4746, 0.692], ["H", "8f", 0.1466, 0.0735, 0.5945], ["H", "8f", 0.154, 0.4233, 0.64], ["H", "8f", 0.2238, 0.041, 0.442], ["H", "8f", 0.255, 0.3832, 0.6442], ["Cd", "4e", 0, 0.1962, 0.25], ["C", "8f", 0.0838, 0.0495, 0.1471], ["C", "8f", 0.0876, 0.3964, 0.1695], ["C", "8f", 0.1318, 0.0616, 0.1179], ["C", "8f", 0.1354, 0.4239, 0.1404], ["C", "8f", 0.1452, 0.3831, 0.4547], ["C", "8f", 0.1601, 0.2528, 0.1159], ["C", "8f", 0.2296, 0.473, 0.5666], ["O", "4e", 0, 0.8429, 0.25], ["O", "8f", 0.086, 0.4964, 0.3713], ["O", "8f", 0.14, 0.1913, 0.4505], ["S", "8f", 0.2262, 0.2604, 0.088]], "relaxed_in": "r²SCAN+rVV10", "starting_structure": "a measured one from the Crystallography Open Database"}, "ground_state": {"method": "r²SCAN+rVV10", "program": "dft", "energy_above_hull_meV_per_atom": 204, "magnetic_order": "none"}, "notes_on_the_results": {"notes": ["HSE06 puts the valence top at zone-boundary point k = (1, 0, 0), so the holes' masses may differ from these."]}, "run_times": {"this_property": ["r²SCAN+rVV10 single point with band energies, 6 runs (76 atoms, 24 k-points): from 10 s (bands at 1 k-point) to 97 s (bands at 320 k-points) on 16 vCPUs (AMD EPYC), summing to 5.5 min.", "BoltzTraP2, band interpolation and Boltzmann transport (76 atoms, 8 bands, 341 irreducible k-points): 3 s on 4 vCPUs (AMD EPYC).", "Together these used 89 vCPU-minutes."]}}